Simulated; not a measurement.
{"series": "Permittivity and gap: Ruddlesden–Popper A₄Ti₃O₁₀, as a (001) film at 0% biaxial strain", "what_changes": "A", "about": "These values are gathered from the members' own records, and the series may have further members that aren't given here. A pair of members is compared in the methods that have both. The methods disagree on it if two put it in opposite orders, each by more than any stated margin, and it's otherwise too close to tell if one is within that margin. Signs are counted likewise. A percentage is null where the mean size is within the margin. Agreement between methods doesn't show that they're right.", "quantities": [{"quantity": "1000 over the static permittivity normal to the film", "methods_and_checks": ["DFT in VASP at 0 K, in small ordered cells, from structures that the learned potential PET-MAD proposed. Each functional has its own relaxations. A ferroelectric cell's permittivity is that of one frozen domain. So a dopant or strain that makes it more polar can lower it here, and yet raise it at room temperature, by bringing the Curie point nearer. No such permittivity has a check against measurements. Of the checks against measurements that bear on such cells, r²SCAN+rVV10 passed 2 and missed 3, as the members' records say."], "members": [{"member": "Ba", "note": "By formal charges, its ions' shifts give a polarisation in µC/cm² of 15.7 in r²SCAN+rVV10, 15 in PBEsol and 9.5 in the LDA. Its own record lists a doubt.", "r²SCAN+rVV10": 26.3, "PBEsol": 25.6, "LDA": 27.0}, {"member": "Ca", "note": "Its own record lists a doubt.", "r²SCAN+rVV10": 29.4, "PBEsol": 28.4, "LDA": 31.6}, {"member": "Sr", "note": "Its own record lists a doubt.", "r²SCAN+rVV10": 26.4, "PBEsol": 25.1, "LDA": 28.2}], "agreement": {"margin": 0.4, "all methods": {"on_each_member's_sign": {"agree": 3, "disagree": 0}, "on_each_pair's_order": {"agree": 2, "disagree": 1}}, "PBEsol against r²SCAN+rVV10": {"on_each_member's_sign": {"agree": 3, "disagree": 0}, "on_each_pair's_order": {"agree": 2, "disagree": 0, "too_close_to_tell": 1}, "mean_difference": -1.0, "mean_absolute_difference_as_percent_of_the_mean_size": 3.7, "mean_absolute_difference_in_changes_between_members_as_percent_of_their_mean_size": 19.4}, "LDA against r²SCAN+rVV10": {"on_each_member's_sign": {"agree": 3, "disagree": 0}, "on_each_pair's_order": {"agree": 2, "disagree": 0, "too_close_to_tell": 1}, "mean_difference": 1.57, "mean_absolute_difference_as_percent_of_the_mean_size": 5.7, "mean_absolute_difference_in_changes_between_members_as_percent_of_their_mean_size": 48.4}}}, {"quantity": "1000 over the mean static permittivity", "methods_and_checks": ["DFT in VASP at 0 K, in small ordered cells, from structures that the learned potential PET-MAD proposed. Each functional has its own relaxations. A ferroelectric cell's permittivity is that of one frozen domain. So a dopant or strain that makes it more polar can lower it here, and yet raise it at room temperature, by bringing the Curie point nearer. No such permittivity has a check against measurements. Of the checks against measurements that bear on such cells, r²SCAN+rVV10 passed 2 and missed 3, as the members' records say."], "members": [{"member": "Ba", "note": "By formal charges, its ions' shifts give a polarisation in µC/cm² of 15.7 in r²SCAN+rVV10, 15 in PBEsol and 9.5 in the LDA. Its own record lists a doubt.", "r²SCAN+rVV10": 21.9, "PBEsol": 18.9, "LDA": 10.1}, {"member": "Ca", "note": "Its own record lists a doubt.", "r²SCAN+rVV10": 7.8, "PBEsol": 5.5, "LDA": 11.7}, {"member": "Sr", "note": "Its own record lists a doubt.", "r²SCAN+rVV10": 5.4, "PBEsol": 2.0, "LDA": 6.8}], "agreement": {"margin": 0.4, "all methods": {"on_each_member's_sign": {"agree": 3, "disagree": 0}, "on_each_pair's_order": {"agree": 2, "disagree": 1}}, "PBEsol against r²SCAN+rVV10": {"on_each_member's_sign": {"agree": 3, "disagree": 0}, "on_each_pair's_order": {"agree": 3, "disagree": 0}, "mean_difference": -2.9, "mean_absolute_difference_as_percent_of_the_mean_size": 24.8, "mean_absolute_difference_in_changes_between_members_as_percent_of_their_mean_size": 6.7}, "LDA against r²SCAN+rVV10": {"on_each_member's_sign": {"agree": 3, "disagree": 0}, "on_each_pair's_order": {"agree": 2, "disagree": 1}, "mean_difference": -2.17, "mean_absolute_difference_as_percent_of_the_mean_size": 48.7, "mean_absolute_difference_in_changes_between_members_as_percent_of_their_mean_size": 95.2}}}, {"quantity": "the permittivity between fields of ±1 MV/cm normal to the film", "methods_and_checks": ["DFT in VASP at 0 K, in small ordered cells, from structures that the learned potential PET-MAD proposed. Each functional has its own relaxations. Of the checks against measurements that bear on such cells, r²SCAN+rVV10 passed none and missed 1, as the members' records say."], "members": [{"member": "Ba", "note": "Its own record lists a doubt.", "r²SCAN+rVV10": 37.9, "PBEsol": 39.0, "LDA": 37.0}, {"member": "Ca", "note": "Its own record lists a doubt.", "r²SCAN+rVV10": 34.0, "PBEsol": 35.2, "LDA": 31.6}, {"member": "Sr", "note": "Its own record lists a doubt.", "r²SCAN+rVV10": 37.8, "PBEsol": 39.8, "LDA": 35.5}], "agreement": {"margin": 1.1, "all methods": {"on_each_member's_sign": {"agree": 3, "disagree": 0}, "on_each_pair's_order": {"agree": 2, "disagree": 0, "too_close_to_tell": 1}}, "PBEsol against r²SCAN+rVV10": {"on_each_member's_sign": {"agree": 3, "disagree": 0}, "on_each_pair's_order": {"agree": 2, "disagree": 0, "too_close_to_tell": 1}, "mean_difference": 1.43, "mean_absolute_difference_as_percent_of_the_mean_size": 3.9, "mean_absolute_difference_in_changes_between_members_as_percent_of_their_mean_size": 23.1}, "LDA against r²SCAN+rVV10": {"on_each_member's_sign": {"agree": 3, "disagree": 0}, "on_each_pair's_order": {"agree": 2, "disagree": 0, "too_close_to_tell": 1}, "mean_difference": -1.87, "mean_absolute_difference_as_percent_of_the_mean_size": 5.1, "mean_absolute_difference_in_changes_between_members_as_percent_of_their_mean_size": 38.5}}}, {"quantity": "the gap, in eV", "methods_and_checks": ["DFT in VASP at 0 K, in small ordered cells, from structures that the learned potential PET-MAD proposed. Each functional has its own relaxations, but for the hybrids and any G₀W₀, which are on the r²SCAN+rVV10 structures. Of the checks against measurements that bear on such cells, HSE06 passed 1 and missed none, as the members' records say."], "members": [{"member": "Ba", "note": "Its own record lists a doubt.", "r²SCAN+rVV10": 2.61, "PBEsol": 2.18, "LDA": 1.98, "HSE06": 3.75, "dielectric-dependent hybrid": 3.83}, {"member": "Ca", "note": "Its own record lists a doubt.", "r²SCAN+rVV10": 2.84, "PBEsol": 2.46, "LDA": 2.43, "HSE06": 4.0, "dielectric-dependent hybrid": 4.05}, {"member": "Sr", "note": "Its own record lists a doubt.", "r²SCAN+rVV10": 2.27, "PBEsol": 1.88, "LDA": 1.88, "HSE06": 3.4, "dielectric-dependent hybrid": 3.45}], "agreement": {"margin": 0.02, "all methods": {"on_each_member's_sign": {"agree": 3, "disagree": 0}, "on_each_pair's_order": {"agree": 3, "disagree": 0}}, "PBEsol against r²SCAN+rVV10": {"on_each_member's_sign": {"agree": 3, "disagree": 0}, "on_each_pair's_order": {"agree": 3, "disagree": 0}, "mean_difference": -0.4, "mean_absolute_difference_as_percent_of_the_mean_size": 15.5, "mean_absolute_difference_in_changes_between_members_as_percent_of_their_mean_size": 8.8}, "LDA against r²SCAN+rVV10": {"on_each_member's_sign": {"agree": 3, "disagree": 0}, "on_each_pair's_order": {"agree": 3, "disagree": 0}, "mean_difference": -0.477, "mean_absolute_difference_as_percent_of_the_mean_size": 18.5, "mean_absolute_difference_in_changes_between_members_as_percent_of_their_mean_size": 42.1}, "HSE06 against r²SCAN+rVV10": {"on_each_member's_sign": {"agree": 3, "disagree": 0}, "on_each_pair's_order": {"agree": 3, "disagree": 0}, "mean_difference": 1.14, "mean_absolute_difference_as_percent_of_the_mean_size": 44.4, "mean_absolute_difference_in_changes_between_members_as_percent_of_their_mean_size": 5.3}, "dielectric-dependent hybrid against r²SCAN+rVV10": {"on_each_member's_sign": {"agree": 3, "disagree": 0}, "on_each_pair's_order": {"agree": 3, "disagree": 0}, "mean_difference": 1.2, "mean_absolute_difference_as_percent_of_the_mean_size": 46.8, "mean_absolute_difference_in_changes_between_members_as_percent_of_their_mean_size": 7.0}}}]}